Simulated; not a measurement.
{"formula": "LiInRh4O8", "space_group": "F-43m", "property": "band gap under pressure", "method": {"name": "r²SCAN, from cells of slightly less and more volume with the shape and atoms relaxed, at 0 K", "program": "dft", "known_error": "In our tests of r²SCAN on nine mostly stiff crystals without moments, the gap's dE/d ln V was on average 1.0 eV from the measured one and its dE/dP 7 meV per GPa, though a soft crystal's error per GPa can be many times that."}, "notes": ["The remaining notes are on the crystal's structure and ground state.", "The gap of an oxide of Zn, Cd, In or tetravalent Sn in r²SCAN is often half the real one."], "caution": "Some of these results are doubtful; see the notes after them.", "structure": {"cell": {"a": 8.648}, "sites": [["Li", "4a", 0, 0, 0], ["In", "4c", 0.25, 0.25, 0.25], ["Rh", "16e", 0.6272, 0.6272, 0.6272], ["O", "16e", 0.3885, 0.3885, 0.3885], ["O", "16e", 0.8615, 0.8615, 0.8615]], "relaxed_in": "r²SCAN", "starting_structure": "a calculated one from the Materials Cloud three-dimensional crystals database, as copied in the data set Massive Atomic Diversity"}, "values": {"gap_slope_with_pressure_meV_per_GPa": 5.2, "gap_slope_with_log_volume_eV": -0.86, "least_direct_gap_slope_with_log_volume_eV": -0.86, "hydrostatic_bulk_modulus_GPa": 165}, "ground_state": {"method": "r²SCAN", "program": "dft", "energy_above_hull_meV_per_atom": 5, "band_gap_eV": 0.94, "magnetic_order": "none"}, "notes_on_the_results": {"notes": ["With 2% less and more volume (steps of 0.02 in ln V), and the shape and atoms relaxed, the pressure changes by +3.45 and −3.15 GPa, which is a bulk modulus of 165 GPa.", "The r²SCAN gap changes by +17 meV when squeezed and by −17 meV when stretched, so dE/d ln V is −0.86 eV and dE/dP is 5.2 meV per GPa.", "The gap stays direct, so the least direct gap has nearly the same slope.", "A slope of under 1 eV in the volume is within the method's error, so even its sign is unsure."]}, "run_times": {"this_property": ["r²SCAN relaxation in a fixed cell, 3 runs (14 atoms, 6×6×6 k-mesh): from 14 s (2 steps) to 24 s (4 steps) on 4 vCPUs (AMD EPYC), summing to 61 s.", "r²SCAN single point with band energies, 3 runs (14 atoms, 5×5×5 k-mesh, bands at 22 k-points): 12 to 19 s each on 4 vCPUs, summing to 49 s.", "Together these used 7.3 vCPU-minutes."]}}